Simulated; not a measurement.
{"formula": "PbZnVO4(OH)", "space_group": "Pnma", "property": "refractive index and optical absorption", "method": {"name": "r²SCAN by independent particles, moved to HSE06's gap, without excitons, local fields, phonons or spin–orbit coupling", "program": "dft", "known_error": "In our tests on 54 crystals with direct gaps over 1.2 eV, it missed the refractive index measured below the gap by 3% on average, while Abbe numbers were about a quarter too high, and absorption near the edge was often only half the measured."}, "notes": ["If p, d or f levels of Pb form a band edge, spin–orbit coupling mixes them, which can brighten a weak or forbidden transition, though not one that parity forbids, and can shrink the spread between polarisations.", "The onsets share the error of HSE06's gap. In our tests on 35 oxides of early transition metals to which it gave over 4 eV, HSE06's gap was always wider than the measured one, mostly an edge of absorption, by 1.0 eV on average.", "The remaining notes are on the crystal's structure and ground state.", "In our tests on thirteen oxides of pentavalent V, the gap in r²SCAN was from 13% narrower than the measured one to 30% wider, and more often wider."], "caution": "Some of these results are doubtful; see the notes after them.", "values": {"refractive_index_at_long_wavelengths": 2.15, "electronic_permittivity": 4.61, "refractive_index_at_589_nm": 2.22, "refractive_index_at_589_nm_by_polarisation": {"along a": 2.19, "along b": 2.21, "along c": 2.25}, "birefringence_at_long_wavelengths": 0.041, "birefringence_at_589_nm": 0.053, "abbe_number": 22, "onset_of_direct_absorption_at_1_per_μm_eV": 4.14, "onset_above_band_gap_eV": 0.02, "onset_of_direct_absorption_at_10_per_μm_eV": 4.29, "direct_absorption_at_589_nm_per_μm": 0, "efficiency_of_an_ideal_solar_cell_0.5_μm_thick_by_direct_absorption_percent": 0.0}, "measured": ["Measured: size of the birefringence 0.165 (descloizite)."], "structure": {"cell": {"a": 7.584, "b": 6.064, "c": 9.406}, "sites": [["Pb", "4c", 0.1295, 0.25, 0.3257], ["Zn", "4a", 0, 0, 0], ["V", "4c", 0.1344, 0.25, 0.6895], ["O", "4c", 0.1457, 0.25, 0.0681], ["O", "4c", 0.3127, 0.25, 0.5733], ["O", "4c", 0.4562, 0.25, 0.9146], ["O", "8d", 0.1261, 0.0114, 0.7925], ["H", "4c", 0.2584, 0.25, 0.0169]], "relaxed_in": "r²SCAN", "starting_structure": "a calculated one from the Materials Project"}, "ground_state": {"method": "r²SCAN", "program": "dft", "energy_above_hull_meV_per_atom": 0, "magnetic_order": "none"}, "notes_on_the_results": {"notes": ["Every transition is moved up by 0.98 eV, which makes the least direct gap 4.12 eV, as in HSE06. That is also its band gap.", "The transition across r²SCAN's least direct gap, at Γ, is forbidden or nearly so: its Kane energy 2|p|²/m is under 0.01 eV. The first transition at that point whose mean Kane energy is 1 eV or more lies 1.70 eV higher.", "Some polarisation reaches 1 per μm at 4.12 eV, and at 4.41 eV all of them do, a spread of 0.29 eV. By axis, it is first reached at 4.41 eV along a, 4.12 eV along b and 4.26 eV along c.", "Up to 11 eV, the mean ε₂, smoothed by 0.1 eV, has peaks of 4.2 at 5.3 eV and 7.6 at 8.1 eV.", "Spin–orbit coupling, which is left out, narrows the least direct gap by 0.11 eV, and may move the onsets by as much."]}, "run_times": {"this_property": ["HSE06 single point with band energies (36 atoms, 18 k-points, bands at 6 k-points): 30 s on 16 vCPUs (AMD EPYC).", "r²SCAN single point with independent-particle optics (36 atoms, 54 k-points, 258 bands, k·p interpolation between the k-points): 3.0 min on 4 vCPUs (AMD EPYC).", "r²SCAN single point with independent-particle optics (36 atoms, 54 k-points, 1 k-point for the optics, 74 empty bands): 22 s on 16 vCPUs (AMD EPYC).", "Together these used 26 vCPU-minutes."]}}